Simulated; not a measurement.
{"formula": "Nb3Ru", "space_group": "Cmcm", "property": "plasma frequency and Fermi velocity", "method": {"name": "r²SCAN", "program": "The DFT code and BoltzTraP2 26.3.1", "known_error": "In our tests on 28 metals, its plasma frequencies missed the measured ones by 13% in the median and were mostly too high, most of all in the magnets Fe and FeSn, at 1.7 and 2.6 times the measured."}, "notes": ["BoltzTraP2 interpolated the bands from 13230 irreducible k-points. The sums over the Fermi surface are at 300 K, without spin–orbit coupling. The plasma frequency is Drude's, unscreened. All electrons are taken to have one mean free path λ, which isn't calculated. Correlations that make electrons heavier are left out."], "values": {"plasma_frequency_eV": 5.36, "rms_fermi_velocity_1e5_m_per_s": 5.52, "resistivity_times_mean_free_path_1e-16_ohm_m2": 10.4, "lowest_plasma_frequency_eV": 5.17, "highest_plasma_frequency_eV": 5.58, "resistivity_times_mean_free_path_along_best_axis_1e-16_ohm_m2": 10.0, "resistivity_times_mean_free_path_along_worst_axis_1e-16_ohm_m2": 11.0}, "structure": {"cell": {"a": 6.453, "b": 9.105, "c": 4.556}, "sites": [["Nb", "4c", 0, 0.1245, 0.25], ["Nb", "8g", 0.2478, 0.3754, 0.25], ["Ru", "4c", 0, 0.6254, 0.25]], "relaxed_in": "r²SCAN", "starting_structure": "a calculated one from the Alexandria database"}, "ground_state": {"method": "r²SCAN", "program": "dft", "energy_above_hull_meV_per_atom": 14, "magnetic_order": "none"}, "notes_on_the_results": {"notes": ["The plasma frequency is 5.58 eV along a, 5.32 along c and 5.17 along b, with a root mean square of 5.36. On their own k-mesh, these sums have 0.60 states per eV and atom at the Fermi level.", "The resistivity times λ is 10.0 × 10⁻¹⁶ Ω m² along c, 10.1 along a and 11.0 along b, with a harmonic mean of 10.4.", "The remaining notes are on the crystal's structure and ground state.", "The crystal lies 14 meV per atom above another structure of this formula, one from OQMD in space group P4/mmm."]}, "run_times": {"this_property": ["r²SCAN single point with band energies (8 atoms, 360 k-points, bands at 96 k-points): 15 s on 4 vCPUs (AMD EPYC).", "r²SCAN single point with band energies, 22 runs (8 atoms, 360 k-points): from 7 s (bands at 275 k-points) to 31 s (bands at 1,170 k-points) on 16 vCPUs, summing to 5.6 min.", "BoltzTraP2, band interpolation and Boltzmann transport, 4 runs (8 atoms, 8 bands): from 6 s (96 irreducible k-points) to 19 s (1,768 irreducible k-points) on 4 vCPUs (Intel Xeon), summing to 39 s.", "BoltzTraP2, band interpolation and Boltzmann transport, 2 runs (8 atoms, 8 bands): 83 s (4,680 irreducible k-points) and 12 min (13,230 irreducible k-points) on 32 vCPUs.", "Together these used 8.9 vCPU-hours."]}}